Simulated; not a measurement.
{"formula": "NaVWO6", "space_group": "Cm", "property": "electric field gradients and quadrupole couplings", "method": {"name": "r²SCAN", "program": "dft", "known_error": "In our tests on 74 crystals, 83 quadrupole couplings of various elements lay typically 10% from the measured ones, and within 25% four times in five, though small ones can be far off."}, "notes": ["The gradients are for atoms at rest. Vzz is the tensor's principal value of largest size. A coupling is the size of eQVzz/h, for the isotope's tabulated quadrupole moment Q (Stone, IAEA, INDC(NDS)-0833, 2021). A site's number counts its element's sites in the structure's order.", "Spin–orbit coupling is left out, which can move the gradients at and beside W. In our tests it moved some heavy elements' by next to nothing, and Bi's in Bi₂Se₃ by over half.", "We haven't compared a gradient at W with measurement, so the known error doesn't cover it.", "The remaining notes are on the crystal's structure and ground state.", "In a chromate or an alkali metal's vanadate, the gap in r²SCAN can be too wide, as four were by 15 to 23% in our tests."], "caution": "Some of these results are doubtful; see the notes after them.", "values": {"sites": {"Na": {"Vzz_1e21_V_per_m2": 0.76, "asymmetry": 0.93, "Vzz_axis": "at 81° to its shortest bond (to O)", "isotope": "23Na", "quadrupole_coupling_size_MHz": 1.91, "highest_NQR_line_MHz": 1.08}, "V": {"Vzz_1e21_V_per_m2": -4.12, "asymmetry": 0.35, "isotope": "51V", "quadrupole_coupling_size_MHz": 5.19, "highest_NQR_line_MHz": 1.1}, "W": {"Vzz_1e21_V_per_m2": -15.9, "asymmetry": 0.71}, "O1": {"Vzz_1e21_V_per_m2": -3.66, "asymmetry": 0.52, "isotope": "17O", "quadrupole_coupling_size_MHz": 2.26, "highest_NQR_line_MHz": 0.648}, "O2": {"Vzz_1e21_V_per_m2": 5.8, "asymmetry": 0.73, "isotope": "17O", "quadrupole_coupling_size_MHz": 3.59, "highest_NQR_line_MHz": 0.993}, "O3": {"Vzz_1e21_V_per_m2": 2.18, "asymmetry": 0.64, "isotope": "17O", "quadrupole_coupling_size_MHz": 1.35, "highest_NQR_line_MHz": 0.379}, "O4": {"Vzz_1e21_V_per_m2": 3.87, "asymmetry": 0.14, "isotope": "17O", "quadrupole_coupling_size_MHz": 2.4, "highest_NQR_line_MHz": 0.716}, "O5": {"Vzz_1e21_V_per_m2": -6.13, "asymmetry": 0.78, "isotope": "17O", "quadrupole_coupling_size_MHz": 3.79, "highest_NQR_line_MHz": 1.04}, "O6": {"Vzz_1e21_V_per_m2": 4.9, "asymmetry": 0.2, "isotope": "17O", "quadrupole_coupling_size_MHz": 3.03, "highest_NQR_line_MHz": 0.902}}}, "structure": {"cell": {"a": 9.437, "b": 3.667, "c": 7.224, "beta": 112.26}, "sites": [["Na", "2a", 0, 0, 0], ["V", "2a", 0.1894, 0, 0.6539], ["W", "2a", 0.8241, 0, 0.3832], ["O", "2a", 0.0248, 0, 0.6902], ["O", "2a", 0.3166, 0, 0.4574], ["O", "2a", 0.3223, 0, 0.8743], ["O", "2a", 0.674, 0, 0.1527], ["O", "2a", 0.703, 0, 0.5775], ["O", "2a", 0.984, 0, 0.3159]], "relaxed_in": "r²SCAN", "starting_structure": "a calculated one from the Alexandria database"}, "ground_state": {"method": "r²SCAN", "program": "dft", "energy_above_hull_meV_per_atom": 14, "magnetic_order": "none"}, "notes_on_the_results": {"notes": ["Where the asymmetry is near 1, Vzz's sign and axis say little."]}, "run_times": {"this_property": ["r²SCAN single point with electric field gradients (9 atoms, 375 k-points): 36 s on 4 vCPUs (Intel Xeon)."]}}